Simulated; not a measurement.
{"formula": "CuAu9In2", "space_group": "P4/mmm", "property": "relaxed structure and formation energy", "method": {"name": "r²SCAN", "program": "dft", "known_error": "On alloys and other crystals with few anions or none in our tests, it missed measured formation enthalpies by 0.05 eV per atom and volumes by 1.5% on average. Its competing phases and elements may have used any of our builds. Put on one zero, their energies agreed within 0.13 meV per atom in nine of ten, but about one magnetic run in fifty ended in another state."}, "notes": ["A learned potential took the relaxation's first steps, and DFT finished it. No distortion of lower symmetry was looked for, except any that an order of spins or orbitals brings, so the crystal may be unstable against one.", "The values with spin–orbit coupling rest on a further run, with no atom moved. All the others leave it out.", "The hull is built from a list of measured and predicted phases of these elements, in the same method. Most of those were relaxed by a learned potential and then loosely by DFT, which in a few left the potential's cell as it was.", "In our tests the cohesive energies of 22 transition metals missed by 0.4 eV per atom on average, and a compound carries its elements' errors in proportion.", "The states at the Fermi level are averaged over about 0.1 eV.", "A label such as Au1 counts that element's sites, in the structure's order.", "The formation energy is relative to fcc Cu, fcc Au and tetragonal In.", "Our list of phases has no other structure of this formula, so none was compared."], "structure": {"cell": {"a": 4.158, "c": 12.251}, "sites": [["Cu", "1a", 0, 0, 0], ["Au", "1c", 0.5, 0.5, 0], ["Au", "2e", 0, 0.5, 0.5], ["Au", "2h", 0.5, 0.5, 0.3271], ["Au", "4i", 0, 0.5, 0.1553], ["In", "2g", 0, 0, 0.3263]], "relaxed_in": "r²SCAN", "before_relaxation": {"source": "a calculated one from the Alexandria database", "space_group": "P4/mmm", "cell": {"a": 4.328, "c": 11.742}, "sites": [["Cu", "1a", 0, 0, 0], ["Au", "1c", 0.5, 0.5, 0], ["Au", "2e", 0, 0.5, 0.5], ["Au", "2h", 0.5, 0.5, 0.3264], ["Au", "4i", 0, 0.5, 0.1543], ["In", "2g", 0, 0, 0.3247]]}}, "values": {"formation_energy_eV_per_atom": -0.081, "energy_above_hull_meV_per_atom": 25, "cohesive_energy_eV_per_atom": 3.37, "band_gap_eV": 0.0, "states_at_fermi_level_per_eV_per_atom": 0.29, "unenhanced_sommerfeld_coefficient_mJ_per_K2_per_mol_of_atoms": 0.69, "density_g_per_cm3": 16.2, "volume_Å3_per_atom": 17.65, "magnetic_order": "none", "formation_energy_with_spin_orbit_eV_per_atom": -0.083, "band_gap_with_spin_orbit_eV": 0.0, "states_at_fermi_level_with_spin_orbit_per_eV_per_atom": 0.31, "dimensions_of_bonding": 3, "is_polar": false, "nearest_neighbours_Å": {"Au–Au": 2.82, "Cu–Au": 2.82, "Au–In": 2.94}, "neighbours": {"Cu": "12 Au (8 at 2.82 and 4 at 2.94 Å) [cuboctahedron]", "Au1": "8 Au at 2.82 Å and 4 Cu at 2.94 Å [cuboctahedron]", "Au2": "8 Au (4 at 2.94 and 4 at 2.97 Å) and 4 In at 2.98 Å [cuboctahedron]", "Au3": "4 In at 2.94 Å and 8 Au (4 at 2.96 and 4 at 2.97 Å) [cuboctahedron]", "Au4": "2 Cu at 2.82 Å, 8 Au (2 at 2.82, 4 at 2.94 and 2 at 2.96 Å) and 2 In at 2.95 Å [cuboctahedron]", "In": "12 Au (4 at 2.94, 4 at 2.95 and 4 at 2.98 Å) [cuboctahedron]"}, "shortest_distances_of_other_pairs_Å": {"Cu–In": 4.0}, "lowest_mixture_of_other_formulas": [{"formula": "Au10In3", "space_group": "P6_3/m", "share_of_atoms": 0.65, "formation_energy_eV_per_atom": -0.131, "structure_is_from": "the Materials Project"}, {"formula": "CuAu2", "space_group": "I4/mmm", "share_of_atoms": 0.25, "formation_energy_eV_per_atom": -0.046, "structure_is_from": "Alexandria"}, {"formula": "Au5In", "space_group": "R32", "share_of_atoms": 0.1, "formation_energy_eV_per_atom": -0.095, "structure_is_from": "Alexandria"}], "energy_above_that_mixture_meV_per_atom": 25}, "notes_on_the_results": {"notes": ["No lower state came from starting with parallel spins."]}, "run_times": {"relaxation_and_ground_state": ["The learned potential PET-MAD, first guess at the structure, which DFT may not use (12 atoms): 13 s on 4 vCPUs (AMD EPYC).", "r²SCAN single point, 5 runs (12 atoms): from 14 s (144 k-points, light settings) to 33 s (432 k-points) on 4 vCPUs, summing to 1.7 min.", "r²SCAN relaxation (12 atoms, 243 k-points, 6 steps): 7 s on 16 vCPUs (AMD EPYC).", "r²SCAN single point with band energies (12 atoms, 196 k-points, bands at 121 k-points): 7 s on 16 vCPUs (AMD EPYC).", "r²SCAN single point with density of states (12 atoms, 147 k-points, 1,176-point k-mesh for the density of states): 10 s on 16 vCPUs (Intel Xeon).", "r²SCAN+SOC single point with density of states (12 atoms, 147 k-points, 1,176-point k-mesh for the density of states): 25 s on 16 vCPUs (AMD EPYC).", "Together these used 21 vCPU-minutes."]}}